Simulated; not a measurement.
{"formula": "Na2Ni2PtO6", "space_group": "C2/m", "property": "refractive index and optical absorption", "method": {"name": "r²SCAN+U by independent particles, moved to HSE06's gap, without excitons, local fields, phonons or spin–orbit coupling", "program": "dft", "known_error": "We have no test on magnets, and in our tests on 54 other crystals with direct gaps over 1.2 eV, it missed the refractive index measured below the gap by 3% on average."}, "notes": ["HSE06 can hold up moments and open a false gap in a compound that is really a metal, as many with one d electron or a mixed valence are.", "The onsets share the error of HSE06's gap. In our tests on 44 magnetic insulators of 3d metals, HSE06 missed the measured gap, mostly an edge of absorption, by 0.7 eV on average, and was usually too wide.", "Coordinates of k are in the reciprocal axes of the conventional cell.", "The remaining notes are on the crystal's structure and ground state.", "In our tests on oxides, the gap in r²SCAN with a U missed measured ones by 0.5 eV on average, and was about as often too wide as too narrow.", "r²SCAN+U can choose the wrong magnetic order, or give one to a crystal that really has none."], "caution": "Some of these results are doubtful; see the notes after them.", "values": {"refractive_index_at_long_wavelengths": 2.31, "electronic_permittivity": 5.32, "refractive_index_at_589_nm": 2.78, "refractive_index_at_589_nm_by_polarisation": {"at 7° from c": 2.17, "along b": 2.85, "nearly perpendicular to the bc plane": 3.23}, "birefringence_at_long_wavelengths": 0.497, "birefringence_at_589_nm": 1.059, "abbe_number": null, "onset_of_direct_absorption_at_1_per_μm_eV": 2.14, "onset_above_band_gap_eV": 0.08, "onset_of_direct_absorption_at_10_per_μm_eV": 2.28, "direct_absorption_at_589_nm_per_μm": 0, "efficiency_of_an_ideal_solar_cell_0.5_μm_thick_by_direct_absorption_percent": 18.4}, "structure": {"cell": {"a": 5.284, "b": 8.735, "c": 5.674, "beta": 109.19}, "sites": [["Na", "4g", 0, 0.1724, 0], ["Ni", "4h", 0, 0.3348, 0.5], ["Pt", "2c", 0, 0, 0.5], ["O", "4i", 0.2724, 0, 0.3219], ["O", "8j", 0.2156, 0.177, 0.6933]], "relaxed_in": "r²SCAN+U (U = 2.4 eV on Ni)", "starting_structure": "a calculated one from the Alexandria database"}, "ground_state": {"method": "r²SCAN+U", "program": "dft", "energy_above_hull_meV_per_atom": 8, "magnetic_order": "antiferromagnetic"}, "notes_on_the_results": {"notes": ["Every transition is moved up by 1.47 eV, which makes the least direct gap 2.14 eV, as in HSE06. The band gap in HSE06 is 2.06 eV, and without phonons nothing is absorbed between the two.", "The transition across r²SCAN+U's least direct gap, at the zone-boundary point k = (0, 1, 0.5), is weak: its Kane energy 2|p|²/m is 0.04 eV, as a mean over polarisations. No transition at that point up to 3.0 eV higher has a mean Kane energy of 1 eV.", "The polarisations' onsets lie close together: their spread, from where one reaches 1 per μm to where all do, is 0.03 eV.", "Up to 9 eV, the mean ε₂, smoothed by 0.1 eV, has 6 peaks, of which the lowest in energy and the most prominent are 2.5 at 2.4 eV, 3.0 at 3.0 eV, 4.6 at 4.8 eV and 9.6 at 6.6 eV.", "The mean index doesn't rise from 656 nm to 486, where it is 2.54 and 2.19, so it has no Abbe number.", "Sunlight (AM1.5G) offers 13.3 mA/cm² above the band gap of 2.06 eV, of which a film 500 nm thick on a mirror, with no reflection at its front, absorbs 11.4 by direct transitions. With only the radiative loss of a perfect absorber with that gap, a film's efficiency would be 18.4%. That is as uncertain as the absorption near the edge.", "The shift exceeds the gap that it corrects, so the strength of the absorption near the edge is uncertain. Where that absorption is strong, the index is uncertain too, even at long wavelengths. In a magnet one shift for all transitions is crude, and those within an ion's own shell, which colour many such crystals, are missing. If p, d or f levels of Pt form a band edge, spin–orbit coupling mixes them, which can brighten a weak or forbidden transition, though not one that parity forbids.", "The remaining notes are on the crystal's structure and ground state.", "In rougher runs, whose k-points may differ, another magnetic order lies only 0.1 meV per Ni below the one that is given, and has a gap in r²SCAN+U that is about 0.4 eV narrower."]}, "run_times": {"this_property": ["HSE06 single point with band energies (11 atoms, 63 k-points, bands at 8 k-points, spin-polarised): 75 s on 16 vCPUs (Intel Xeon).", "r²SCAN+U single point with independent-particle optics (11 atoms, 336 k-points, 168-point k-mesh for the optics, 99 bands, k·p interpolation between the k-points, spin-polarised): 45 s on 16 vCPUs (AMD EPYC).", "r²SCAN+U single point with independent-particle optics (11 atoms, 336 k-points, 1 k-point for the optics, 30 empty bands, spin-polarised): 40 s on 16 vCPUs (AMD EPYC).", "Together these used 43 vCPU-minutes."]}}